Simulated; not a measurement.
{"kind": "a ferroelectric domain wall's energy and its barrier to moving", "material": "ZrO₂", "phase": "the polar orthorhombic phase (Pca2₁), with its long axis a, its polar and spacer layers of oxygen stacked along b, and its polar axis c. Its non-polar parent is taken as the cubic fluorite", "condition": "on its own relaxed lattice", "wall": "head-to-tail 90° wall on (101), a twin that exchanges a and c, by the operation (c,b,a)", "domains": "B is A under the operation (c,b,a) about a cation's site of the cubic fluorite. The tetragonal pattern is the oxygen columns' alternating shift along a.", "route": "As the wall moves, each oxygen stays within its own tetrahedron of cations.", "method": "Plane-wave PAW DFT at 0 K, with no applied field and no zero-point energy, in our DFT code, whose builds are named with the runs below. The main method is r²SCAN+rVV10, on whose forces the structures were relaxed. The periodic cell has 180 sites and two walls, and is 55 Å long. Its first two vectors are the single domain's, and its third was free. The two domains were joined at a plane and relaxed, from 1 start. The learned potential PET-MAD then relaxed 15 shaken or shifted copies of one wall, and found no other low form that passed our tests. The step is a climbing elastic band of 9 images, on which one wall moves by 3.66 Å to its next like place, everywhere at once. PET-MAD relaxed 4 starting paths, and DFT 2 of them, with steps that the potential proposed. For those starts and steps, a rough term for long-range electric fields was added to the potential. All that was done again in r²SCAN and PBEsol, each from its own relaxed crystal. The values in LDA and HSE06 are single points on the main method's structures, stretched to each one's own lattice, which tend to agree better than separate relaxations would. Our DFT code's energies are on a 3×4×1 k-mesh through Γ, where the relaxations had it shifted, at a cutoff of 540 eV (510 in HSE06). Its search for lower electronic states was on for each of those points, which were closed shells, without spin. A real wall moves far more easily, by small nuclei and with the help of heat.", "numerical_checks": "In a few early wurtzites and PbTiO₃, VASP's wall energies and barriers on the same structures lay within 3% of these. In 19 walls a search three times as wide changed no energy by over 0.1%, and lowered no barrier by over 3.4 mJ/m² (7%). In short cells of 17 wurtzites and PbTiO₃ the RPA's wall energies lay 3 to 14% over r²SCAN's, and its barriers within 9%. In AgI, CuI and CuBr its energies were 25 to 290% higher, and its barriers up to 41%. In nine fluorites its energies lay within 3%, but for the Pbca wall's, which were about 10 mJ/m² (35 to 71%) lower, and its barriers were up to 54% higher. In longer cells GaN's values moved by under 1%, and the energy and barrier of PbTiO₃'s 90° wall by 1.5 and 11%.", "series": ["Domain walls in ZrO₂, on its own relaxed lattice, changing the wall", "The head-to-tail 90° wall on (101), a twin that exchanges a and c, by the operation (c,b,a), moving so that each oxygen stays within its own tetrahedron of cations, in crystals of the fluorite family on their own lattices, changing the crystal"], "lab_check": "No measured wall energy, barrier or binding energy was found for HfO₂ or ZrO₂, so these values are unchecked. Of the first twelve 180° walls calculated in Hf₀.₅Zr₀.₅O₂, the main method's lowest is the one that is locally Pbca, which is the one that has been imaged (PMC8814215). That is a weak test, since earlier calculations agree. A preprint's line scans find more La at two of HfO₂'s walls than in the domains (arXiv:2603.15041), and our mark, set beforehand, was that La paired with a vacancy binds by over 0.05 eV at more than half of the walls. It does so at four of the six that were calculated, one of them by only 0.07 eV, and the other two give no binding, since the vacancy hops. That too is weak, as it tests only a sign, and our rule for telling a hop was settled after those runs.", "wall_energy_mJ_per_m2": {"r²SCAN+rVV10": 383.6, "r²SCAN": 381.0, "PBEsol": 353.7, "LDA": 355.5, "HSE06": 387.6}, "barrier_to_one_step_mJ_per_m2": {"r²SCAN+rVV10": 141.0, "r²SCAN": 131.2, "PBEsol": 134.6, "LDA": 135.8, "HSE06": 121.1}, "agreement": "The methods agree on the sign of the wall's energy, and span 9% of the largest value. The methods agree on the sign of the barrier, and span 14% of the largest value.", "frame": "The wall lies in the xy plane, with the domain A above it and B below, and a step moves it upwards, so that B grows. From the non-polar parent, A's cations are shifted against its anions towards +x, and B's towards −x, and at a 90° wall both towards +z as well. A row is a line of atoms along x.", "in_r²SCAN+rVV10": {"single_domain": {"lattice_Å": {"a": 5.271, "b": 5.06, "c": 5.083}, "change_of_polarisation_as_the_wall_passes_by_Berry_phases_µC_per_cm2": 74.6}, "expansion_across_the_wall_pm": -3, "offset_of_A's_cation_lattice_from_B's_along_x_and_y_pm": [21, -12], "rows_across_the_wall": {"columns": "element, height above the wall (Å), shift along x (Å) from the middle of its four cations in the cubic parent", "rows": ["O -8.3 0.397", "O -8.3 0.005", "O -6.5 0.400", "O -6.5 0.005", "O -4.6 0.392", "O -4.6 0.015", "O -2.8 0.422", "O -2.8 0.012", "O -1.0 0.424", "O -1.0 -0.012", "O 0.8 -0.212", "O 0.8 -0.023", "O 2.7 -0.360", "O 2.7 -0.022", "O 4.5 -0.369", "O 4.5 -0.015", "O 6.3 -0.383", "O 6.3 -0.008", "O 8.2 -0.393", "O 8.2 -0.005"]}, "bonds_and_charges": {"about": "An ion's neighbours are the counter-ions within 1.27 times the mean of its three shortest bonds.", "in_a_domain": {"Zr": {"ions_by_number_of_neighbours": {"7": 4}, "shortest_mean_longest_bond_Å": [2.036, 2.16, 2.253], "least_and_most_Bader_charge": [2.69, 2.69]}, "O": {"least_and_most_Bader_charge": [-1.35, -1.34]}}, "within_2.9_Å_of_the_wall": {"Zr": {"ions_by_number_of_neighbours": {"7": 7, "8": 1}, "shortest_mean_longest_bond_Å": [2.01, 2.17, 2.563], "least_and_most_Bader_charge": [2.68, 2.7]}, "O": {"least_and_most_Bader_charge": [-1.38, -1.31]}}, "the_same_at_the_top_of_the_step": {"Zr": {"ions_by_number_of_neighbours": {"7": 4, "8": 2}, "shortest_mean_longest_bond_Å": [1.978, 2.191, 2.514], "least_and_most_Bader_charge": [2.68, 2.71]}, "O": {"least_and_most_Bader_charge": [-1.37, -1.31]}}}, "step": {"wall's_area_in_the_cell_Å2": 37.1, "images'_energies_meV": [0, 20, 83, 179, 272, 318, 326, 254, 105, 21, 0], "share_of_the_step's_dipole_by_formal_charges": [0.0, 0.08, 0.19, 0.3, 0.4, 0.48, 0.56, 0.74, 0.86, 0.94, 1.0], "furthest_move": "O, by 1.37 Å", "order": "The cell's 2 moving rows go together.", "field_that_would_tilt_every_image_below_the_start_to_first_order_MV_per_cm": 11.0}}, "in_r²SCAN": {"lattice_Å": {"a": 5.286, "b": 5.072, "c": 5.097}, "change_of_polarisation_as_the_wall_passes_by_Berry_phases_µC_per_cm2": 71.6}, "in_PBEsol": {"lattice_Å": {"a": 5.256, "b": 5.05, "c": 5.07}, "change_of_polarisation_as_the_wall_passes_by_Berry_phases_µC_per_cm2": 75.6}, "band_edges": {"about": "On the k-mesh, with the potentials lined up in the middles of the domains. The twins' steps in the potential leave a field in each domain, which moves the edges too.", "r²SCAN+rVV10": {"gap_of_a_single_domain_eV": 4.397, "gap_of_the_cell_with_walls_eV": 4.278, "shifts_of_its_valence_and_conduction_edges_eV": [0.02, -0.1], "rise_of_an_electron's_potential_energy_from_B_to_A_eV": 0.17}, "HSE06": {"gap_of_a_single_domain_eV": 5.521, "gap_of_the_cell_with_walls_eV": 5.398, "shifts_of_its_valence_and_conduction_edges_eV": [0.03, -0.1], "rise_of_an_electron's_potential_energy_from_B_to_A_eV": 0.18}}, "structure_in_r²SCAN+rVV10": {"about": "The atoms within 5.5 Å of the plane where the domains were joined, in Å.", "cell": [[7.323, 0.0, 0.0], [0.0, 5.06, 0.0], [3.527, -0.252, 54.834]], "atoms": ["Zr 5.270 -0.029 -4.466", "Zr 1.372 -0.021 -4.692", "O 3.263 4.047 -4.615", "O 4.135 1.663 -4.488", "O 7.053 3.665 -4.529", "O 6.933 0.977 -5.396", "Zr 3.213 2.699 -2.823", "Zr 7.145 2.689 -2.632", "O 5.157 3.663 -2.806", "O 6.025 0.965 -2.719", "O 1.595 4.125 -2.696", "O 1.547 1.717 -3.628", "Zr 1.682 -0.025 -0.751", "Zr 5.194 -0.054 -1.027", "O 7.069 4.056 -0.890", "O 8.072 1.774 -1.101", "O 3.504 3.770 -0.953", "O 3.373 1.200 -1.304", "Zr 7.225 2.548 0.865", "Zr 3.729 2.565 0.836", "O 9.154 3.567 0.828", "O 8.512 0.940 1.084", "O 5.298 3.930 0.948", "O 5.562 1.623 0.040", "Zr 5.348 -0.154 2.828", "Zr 9.215 -0.179 2.660", "O 3.515 3.496 2.787", "O 3.694 0.821 1.864", "O 7.312 3.932 2.614", "O 6.458 1.554 2.679", "Zr 3.422 2.525 4.689", "Zr 7.305 2.527 4.397", "O 5.433 3.523 4.476", "O 4.551 0.836 4.558", "O 8.938 3.883 4.626", "O 9.110 1.510 3.788"]}, "run_times": ["r²SCAN+rVV10 relaxation of the unit cell in our DFT code, with starts or steps proposed by the learned potential PET-MAD, and its Berry phases (12 atoms): 42 s on 8 vCPUs (AMD EPYC).", "r²SCAN+rVV10 relaxations and elastic bands of a clean wall in our DFT code, with starts or steps proposed by the learned potential PET-MAD and a rough term for long-range fields (180 atoms): 8,269 s on 16 vCPUs (AMD EPYC).", "r²SCAN+rVV10 single points in our DFT code, with a search for lower electronic states (180 atoms): 1,023 s on 16 vCPUs (AMD EPYC).", "LDA relaxation of the unit cell in our DFT code, with starts or steps proposed by the learned potential PET-MAD, and its Berry phases (12 atoms): 42 s on 8 vCPUs (AMD EPYC).", "LDA single points in our DFT code, with a search for lower electronic states (180 atoms): 370 s on 16 vCPUs (AMD EPYC).", "HSE06 relaxation of the unit cell in our DFT code, with starts or steps proposed by the learned potential PET-MAD (12 atoms): 51 s on 8 vCPUs (AMD EPYC).", "HSE06 single points in our DFT code, with a search for lower electronic states (180 atoms): 137 s on one H200.", "r²SCAN relaxation of the unit cell in our DFT code, with starts or steps proposed by the learned potential PET-MAD, and its Berry phases (12 atoms): 49 s on 8 vCPUs (AMD EPYC).", "r²SCAN relaxations and elastic bands of a clean wall in our DFT code, with starts or steps proposed by the learned potential PET-MAD and a rough term for long-range fields (180 atoms): 5,463 s on 16 vCPUs (AMD EPYC).", "r²SCAN single points in our DFT code, with a search for lower electronic states (180 atoms): 1,053 s on 16 vCPUs (AMD EPYC).", "PBEsol relaxation of the unit cell in our DFT code, with starts or steps proposed by the learned potential PET-MAD, and its Berry phases (12 atoms): 51 s on 8 vCPUs (AMD EPYC).", "PBEsol relaxations and elastic bands of a clean wall in our DFT code, with starts or steps proposed by the learned potential PET-MAD and a rough term for long-range fields (180 atoms): 4,151 s on 16 vCPUs (AMD EPYC).", "PBEsol single points in our DFT code, with a search for lower electronic states (180 atoms): 277 s on 16 vCPUs (AMD EPYC)."]}